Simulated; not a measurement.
{"material": "amorphous La₀.₇Er₀.₃O₁.₅ on Si", "family": "amorphous insulators on silicon, germanium and other cubic channels", "design": {"channel": "Si", "host": "La", "guest": "Er", "share": 0.3, "nitrogen": 0}, "what": "one cell of amorphous La₀.₇Er₀.₃O₁.₅", "formula": "Er11La25O54", "method": "Quenched from the melt with the learned potential PET-MAD, which also gave the vibrations, and relaxed with its cell in r²SCAN (our DFT code). The gap with vibrations is from one snapshot, so its difference from the gap at rest is noisy. A gap is at Γ. It passes over one filled level for every 20 anions, and up to as many empty ones that are spread over fewer than ten atoms. The optical permittivity is from r²SCAN in VASP.", "check_against_measurements": {"summary": "This method failed its check, against internal photoemission from one group on 12 channels and photoemission from seven groups on silicon. Between channels, a change in the insulator's conduction edge over the channel's valence edge was 0.68 eV off (root mean square), where 0.5 was allowed and predicting no change gives 0.70. A change of insulator was 0.69 eV off for electrons, against 0.64, and 0.87 for holes, against 0.92. Without silica, both were about twice as far off as predicting no change. Against internal photoemission, the conduction edges of insulators other than silica lay 0.5 eV too low on silicon, on average, and 0.5 eV too high on germanium. Barriers for holes were 0.7 eV too high on average, and Al₂O₃'s and HfO₂'s on silicon 0.9 to 2.3 eV too high. Nine of the alloy channels weren't compared, SiGe among them. The channel's gap, which the barrier for electrons subtracts, is unchecked, as are the density, the permittivity and the bonds.", "properties": {}}, "known_limit": "Where our DFT code holds a lanthanide's 4f shell in the core, it uses pslibrary's PAW files with an added f projector. That projector was set by agreement with VASP, so a repeat in VASP isn't wholly independent.", "caveats": ["The learned potential treated Er as Y. DFT has Er with its 4f shell in the core, so the edges leave out any 4f levels.", "By our own rule, a cell is partly crystallised if its cations' strongest Bragg peak is over half a perfect crystal's. Glassy ones have 0.15 to 0.4 of it, and some lie between.", "The hybrid's gaps of these glasses can miss those of real films by about 2 eV either way. Silica's is 9.9 eV against a measured 8.9 (Afanas'ev and Stesmans, 2000)."], "quench_ps": 13.8, "partly_crystallised": false, "density_g_cm3": 6.739, "optical_permittivity_zz": 4.084, "gap_ev": {"r2scan": 3.774, "hse06": 4.747, "dielectric_dependent_pbe0": 5.441, "dielectric_dependent_pbe0_with_vibrations": 5.186}, "cations": {"Er": {"anions_around": 5.909, "median_bond_angstrom": 2.244}, "La": {"anions_around": 6.28, "median_bond_angstrom": 2.464}}, "largest_force_left_ev_angstrom": 0.034, "structure_from_learned_potential": {"lattice_angstrom": [[11.557, 0.0, 0.0], [0.0, 11.557, 0.0], [0.0, 0.0, 11.557]], "sites_fractional": [["La", 0.5491, 0.151, 0.0644], ["O", 0.5317, 0.1977, 0.7966], ["O", 0.4239, 0.4199, 0.421], ["Er", 0.8138, 0.2983, 0.5551], ["La", 0.0922, 0.6637, 0.0921], ["O", 0.951, 0.0176, 0.8675], ["Er", 0.744, 0.0545, 0.3911], ["O", 0.6919, 0.0107, 0.979], ["O", 0.1573, 0.2394, 0.6726], ["O", 0.213, 0.8333, 0.0618], ["O", 0.5756, 0.9803, 0.4554], ["Er", 0.802, 0.137, 0.8712], ["O", 0.4315, 0.9847, 0.1153], ["O", 0.0578, 0.741, 0.9078], ["La", 0.405, 0.7887, 0.0483], ["La", 0.657, 0.3675, 0.8081], ["O", 0.9553, 0.3659, 0.4448], ["La", 0.2377, 0.0407, 0.5252], ["Er", 0.5702, 0.0975, 0.6318], ["O", 0.1636, 0.0945, 0.074], ["O", 0.9001, 0.6585, 0.4034], ["La", 0.1265, 0.9274, 0.9047], ["O", 0.8886, 0.082, 0.2705], ["O", 0.1, 0.9999, 0.3772], ["O", 0.4072, 0.289, 0.1782], ["O", 0.8394, 0.2736, 0.7396], ["O", 0.2258, 0.8321, 0.5723], ["Er", 0.5263, 0.9205, 0.2744], ["La", 0.2387, 0.3687, 0.5296], ["La", 0.1235, 0.6662, 0.6667], ["La", 0.6099, 0.6152, 0.9796], ["La", 0.2008, 0.3118, 0.1105], ["O", 0.959, 0.7705, 0.6747], ["O", 0.2774, 0.6696, 0.7926], ["La", 0.2345, 0.9655, 0.2162], ["O", 0.7113, 0.745, 0.6939], ["O", 0.6277, 0.5104, 0.1675], ["La", 0.9684, 0.0994, 0.0929], ["La", 0.8262, 0.6228, 0.5805], ["La", 0.8975, 0.6474, 0.8555], ["O", 0.1185, 0.7402, 0.2903], ["O", 0.7035, 0.4499, 0.6163], ["O", 0.1729, 0.5634, 0.4915], ["Er", 0.3751, 0.82, 0.7183], ["O", 0.0191, 0.2849, 0.197], ["O", 0.8938, 0.1281, 0.5093], ["O", 0.7562, 0.7621, 0.9437], ["O", 0.2056, 0.4954, 0.2007], ["La", 0.5153, 0.5226, 0.5797], ["La", 0.9548, 0.8575, 0.3343], ["La", 0.0339, 0.5203, 0.3374], ["O", 0.5283, 0.9212, 0.6808], ["O", 0.7362, 0.0295, 0.724], ["O", 0.7312, 0.8742, 0.2814], ["O", 0.3552, 0.4121, 0.6855], ["O", 0.9091, 0.576, 0.1794], ["Er", 0.3469, 0.5081, 0.8559], ["La", 0.9088, 0.9676, 0.6463], ["La", 0.2845, 0.7203, 0.4151], ["La", 0.3241, 0.2023, 0.777], ["O", 0.244, 0.3462, 0.9112], ["O", 0.7643, 0.5015, 0.9209], ["O", 0.7023, 0.2635, 0.9884], ["O", 0.9516, 0.883, 0.1283], ["O", 0.2715, 0.9861, 0.7715], ["O", 0.6551, 0.207, 0.4932], ["O", 0.6002, 0.1071, 0.2492], ["O", 0.3604, 0.0169, 0.3623], ["O", 0.6518, 0.6434, 0.4556], ["La", 0.4603, 0.2027, 0.3757], ["Er", 0.0166, 0.1919, 0.3708], ["Er", 0.6186, 0.8176, 0.5409], ["La", 0.031, 0.351, 0.81], ["O", 0.3906, 0.781, 0.2626], ["O", 0.5296, 0.5181, 0.8115], ["O", 0.8072, 0.8952, 0.4994], ["O", 0.9439, 0.2502, 0.9602], ["O", 0.3946, 0.1645, 0.5757], ["O", 0.9794, 0.5209, 0.7029], ["La", 0.8573, 0.4026, 0.0724], ["Er", 0.6535, 0.8766, 0.8221], ["O", 0.4062, 0.5728, 0.0319], ["Er", 0.7626, 0.8782, 0.0909], ["O", 0.0092, 0.4957, 0.9653], ["La", 0.4298, 0.4844, 0.2164], ["La", 0.7271, 0.6513, 0.2734], ["O", 0.2075, 0.2211, 0.4002], ["O", 0.6012, 0.7687, 0.1315], ["O", 0.4449, 0.7139, 0.5645], ["O", 0.497, 0.7847, 0.8737]]}, "structure_after_r2scan": {"lattice_angstrom": [[11.547, -0.071, 0.031], [-0.071, 11.141, 0.005], [0.031, 0.005, 11.83]], "sites_fractional": [["La", 0.551, 0.156, 0.077], ["O", 0.5293, 0.208, 0.7758], ["O", 0.4222, 0.414, 0.4198], ["Er", 0.8261, 0.2975, 0.5597], ["La", 0.0811, 0.6759, 0.0896], ["O", 0.9487, 0.0164, 0.8577], ["Er", 0.7396, 0.0542, 0.3934], ["O", 0.6947, 0.0112, 0.981], ["O", 0.1572, 0.2215, 0.6588], ["O", 0.2149, 0.8411, 0.0628], ["O", 0.5725, 0.9752, 0.4538], ["Er", 0.8049, 0.1359, 0.8716], ["O", 0.4259, 0.9783, 0.1373], ["O", 0.0526, 0.7546, 0.9108], ["La", 0.4045, 0.7888, 0.0467], ["La", 0.6647, 0.3674, 0.802], ["O", 0.9739, 0.3631, 0.4535], ["La", 0.2314, 0.0358, 0.5321], ["Er", 0.571, 0.1009, 0.625], ["O", 0.1519, 0.1001, 0.0762], ["O", 0.8994, 0.6537, 0.3999], ["La", 0.1289, 0.9415, 0.9061], ["O", 0.8873, 0.082, 0.2778], ["O", 0.0904, 0.9998, 0.3913], ["O", 0.4032, 0.2849, 0.1764], ["O", 0.8497, 0.2687, 0.738], ["O", 0.2344, 0.8326, 0.5881], ["Er", 0.5254, 0.9069, 0.2796], ["La", 0.2277, 0.3671, 0.5232], ["La", 0.135, 0.6593, 0.665], ["La", 0.6095, 0.6112, 0.9791], ["La", 0.1986, 0.3168, 0.1041], ["O", 0.9712, 0.771, 0.6633], ["O", 0.2758, 0.6775, 0.8043], ["La", 0.2237, 0.9692, 0.2198], ["O", 0.7227, 0.7574, 0.6967], ["O", 0.6273, 0.5072, 0.1628], ["La", 0.9572, 0.1028, 0.1009], ["La", 0.8315, 0.6269, 0.5764], ["La", 0.8984, 0.6574, 0.8459], ["O", 0.1285, 0.7595, 0.2858], ["O", 0.711, 0.4479, 0.6169], ["O", 0.1732, 0.5703, 0.4825], ["Er", 0.3776, 0.8235, 0.7246], ["O", 0.0165, 0.2921, 0.2046], ["O", 0.8943, 0.1264, 0.5059], ["O", 0.7556, 0.7646, 0.9396], ["O", 0.2036, 0.5004, 0.1992], ["La", 0.5146, 0.5158, 0.579], ["La", 0.9486, 0.8576, 0.3342], ["La", 0.0371, 0.518, 0.3302], ["O", 0.5316, 0.9227, 0.6823], ["O", 0.7313, 0.0382, 0.7266], ["O", 0.7262, 0.8711, 0.2776], ["O", 0.3293, 0.4299, 0.6801], ["O", 0.9021, 0.5842, 0.1788], ["Er", 0.3462, 0.5111, 0.854], ["La", 0.9021, 0.9683, 0.6448], ["La", 0.2929, 0.7353, 0.416], ["La", 0.3273, 0.2067, 0.7675], ["O", 0.2439, 0.3446, 0.9053], ["O", 0.7681, 0.5056, 0.9145], ["O", 0.6989, 0.2645, 0.9856], ["O", 0.9479, 0.8813, 0.1297], ["O", 0.2818, 0.9918, 0.78], ["O", 0.6651, 0.2077, 0.4961], ["O", 0.6008, 0.1064, 0.2548], ["O", 0.3477, 0.9555, 0.3726], ["O", 0.6516, 0.6419, 0.4636], ["La", 0.4505, 0.2057, 0.3726], ["Er", 0.0177, 0.1882, 0.3722], ["Er", 0.6164, 0.8161, 0.5488], ["La", 0.0343, 0.3491, 0.8113], ["O", 0.4294, 0.723, 0.2725], ["O", 0.5254, 0.512, 0.8079], ["O", 0.7986, 0.8919, 0.4978], ["O", 0.9418, 0.2502, 0.9616], ["O", 0.3971, 0.1634, 0.5667], ["O", 0.9834, 0.515, 0.7031], ["La", 0.8555, 0.4101, 0.0677], ["Er", 0.6536, 0.8811, 0.8221], ["O", 0.4036, 0.5684, 0.0268], ["Er", 0.7587, 0.8738, 0.0877], ["O", 0.0116, 0.501, 0.9658], ["La", 0.4244, 0.5006, 0.2185], ["La", 0.7183, 0.6473, 0.2781], ["O", 0.2179, 0.2117, 0.3876], ["O", 0.603, 0.7697, 0.1214], ["O", 0.4466, 0.7098, 0.5774], ["O", 0.4966, 0.7921, 0.8767]]}, "run_times": ["r²SCAN and HSE06 on the channel's crystal in our DFT code (8 atoms): 26 s on 16 vCPUs (Intel Xeon).", "melt, quench and vibrations of the glass with PET-MAD, 6 runs (90 atoms): 1,551 to 2,397 s each on 4 vCPUs (AMD EPYC).", "r²SCAN relaxation of the glass in our DFT code, 6 runs (90 atoms): 178 to 2,079 s each on 16 vCPUs (AMD EPYC, Intel Xeon).", "levels of the glass in our DFT code, once with HSE06 and twice with dielectric-dependent PBE0, 6 runs (90 atoms): 244 to 489 s each on 16 vCPUs (AMD EPYC, Intel Xeon).", "melt and quench of the insulator on the channel with PET-MAD, 10 runs (204 atoms): 689 to 1,057 s each on 16 vCPUs (AMD EPYC, Intel Xeon).", "r²SCAN relaxation of the stack in our DFT code, 10 runs (204 atoms): 182 to 595 s each on 16 vCPUs (AMD EPYC, Intel Xeon)."]}